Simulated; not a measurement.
{"formula": "CsH4I3", "space_group": "C2/m", "property": "one free layer's structure and bands, and the energy to peel it off the crystal", "method": {"name": "r²SCAN+rVV10, with HSE06 for the gap that is marked so", "program": "dft", "known_error": "In our tests its exfoliation energies lay within the wide scatter of measurements for three crystals and 35% under the one measurement for a fourth, the gaps of 11 monolayers were on average a fifth narrower than tunnelling spectra give on a substrate (which itself narrows them), and the ionisation energies of three dichalcogenides were within 0.15 eV of the usual values on a substrate, so that with the narrow gaps their affinities came out 0.4 to 0.6 eV too large, while wide-gap BN's ionisation energy was 1.5 eV too small. Those tests were all without HSE06."}, "notes": ["The layer's other figures leave out spin–orbit coupling.", "The shortest contact between the crystal's layers is H–I.", "The layer was relaxed with about 14 Å of vacuum between its images, keeping its symmetry, and wasn't tested for distortions or unstable vibrations. Its cell is converged to about 0.3% by its stress, with any steps made between relaxations in fixed cells.", "The space group and the ground state are the bulk crystal's, as are the sizes of the errors in the later notes, though their warnings about the method hold for the layer too.", "The remaining notes are on the crystal's structure and ground state.", "The gap in r²SCAN+rVV10 is typically 20 to 30% too narrow, by our tests.", "With spin–orbit coupling a gap in r²SCAN+rVV10 is usually too narrow, so it needn't be nearer the real one than the gap without."], "caution": "Some of these results are doubtful; see the notes after them.", "structure": {"free_layer": {"layer_group_in_its_standard_setting": "p2/m11", "cell": {"a": 5.21, "b": 5.975, "gamma": 90.0}, "columns": ["element", "x", "y", "height_Å"], "atoms": [["Cs", 0.0, 0.0, 0.0], ["H", 0.0, 0.7766, -2.986], ["H", 0.0, 0.6593, -2.732], ["H", 0.0, 0.3407, 2.732], ["H", 0.0, 0.2234, 2.986], ["I", 0.5, 0.2279, -2.45], ["I", 0.5, 0.5, 0.0], ["I", 0.5, 0.7721, 2.45]], "relaxed_in": "r²SCAN+rVV10"}, "bulk_crystal": {"cell": {"a": 16.352, "b": 5.167, "c": 6.003, "beta": 104.73}, "sites": [["Cs", "2a", 0, 0, 0], ["H", "4i", 0.1648, 0, 0.474], ["H", "4i", 0.1881, 0, 0.3819], ["I", "2d", 0, 0.5, 0.5], ["I", "4i", 0.3444, 0, 0.121]], "relaxed_in": "r²SCAN+rVV10", "starting_structure": "a calculated one from the Alexandria database"}}, "values": {"exfoliation_energy_meV_per_Å2": 8.5, "exfoliation_energy_meV_per_atom": 33, "layer_band_gap_eV": 2.37, "layer_gap_is_direct": true, "layer_valence_top_at": "Γ", "layer_conduction_bottom_at": "Γ", "layer_band_gap_hse06_eV": 3.02, "layer_band_gap_with_spin_orbit_eV": 2.16, "layer_ionisation_energy_eV": 6.59, "layer_electron_affinity_eV": 4.22, "layer_magnetic_order": "none", "layer_thickness_between_outermost_nuclei_Å": 5.97, "layer_strain_when_freed_percent": {"least": -0.5, "greatest": 0.8}, "layer_spacing_in_the_crystal_Å": 7.91, "shortest_contact_between_layers_Å": 3.32}, "ground_state": {"method": "r²SCAN+rVV10", "program": "dft", "energy_above_hull_meV_per_atom": 31, "magnetic_order": "none"}, "notes_on_the_results": {"notes": ["Where the edges lie is less sure than the gap, since other valleys may come close.", "In HSE06, by the DFT code, at the same positions and without spin–orbit coupling, the layer's gap is 3.02 eV, direct or nearly so. The crystal's gap in HSE06 is 2.40 eV.", "In the DFT code's r²SCAN+rVV10, the layer's gap is 2.16 eV with spin–orbit coupling and 2.37 eV without."]}, "run_times": {"this_property": ["r²SCAN+rVV10 single point, 13 runs (8 atoms): from 7 s (80 k-points) to 14 s (12 k-points, cell with vacuum) on 4 vCPUs, summing to 2.5 min.", "r²SCAN+rVV10 relaxation in a fixed cell, 10 runs (8 atoms): from 6 s (20 k-points, cell with vacuum, 2 steps) to 23 s (20 k-points, cell with vacuum, 5 steps) on 16 vCPUs, summing to 1.8 min.", "r²SCAN+rVV10 single point with band energies, 2 runs (8 atoms, bands at 68 k-points, cell with vacuum): 7 s (16 k-points) and 24 s (20 k-points) on 16 vCPUs.", "r²SCAN+rVV10 single point with band energies, 2 runs (8 atoms, bands at 22 k-points, cell with vacuum): 21 s (20 k-points) and 21 s (16 k-points) on 4 vCPUs (Intel Xeon).", "HSE06 single point with band energies (8 atoms, 18 k-points, bands at 3 k-points, cell with vacuum): 24 s on 32 vCPUs (Intel Xeon).", "HSE06 single point with band energies (8 atoms, 48 k-points, bands at 8 k-points): 15 s on 16 vCPUs (Intel Xeon).", "r²SCAN+rVV10+SOC single point with band energies, 2 runs (8 atoms, 12 k-points, cell with vacuum): 9 s (with a search for the band edges over many further k-points) and 18 s (bands at 12 k-points) on 16 vCPUs.", "Together these used 73 vCPU-minutes."]}}